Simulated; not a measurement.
{"formula": "CuFeS2", "space_group": "I-42d", "property": "relaxed structure and ground state", "method": {"name": "HSEsol", "program": "dft", "in_general": "The crystal is relaxed with density functional theory in a plane-wave PAW code, using HSEsol, a hybrid of PBEsol with a quarter of exact exchange at short range, with spin. DFT starts from a learned potential's guess (PET-MAD or PET-OMat) where that lies near the starting structure, and from the starting structure too where the guess goes far. A few collinear magnetic orders are tried wherever a moment survives, and the relaxation keeps the starting symmetry unless such an order lowers it. All this is at 0 K, for perfectly ordered crystals, without zero-point energy, spin–orbit coupling, a Hubbard U or long-range dispersion forces. Here r²SCAN relaxes each crystal first and searches its magnetic orders. HSEsol then relaxes it again on a coarser k-mesh, and its energy is corrected to the usual mesh by the change that r²SCAN shows between the two. In HSE06, where we tested it, that leaves an error of about 2 meV per atom in an insulator, and up to 20 in a metal. Where both functionals give a crystal no moments and a gap of over 0.15 eV, and r²SCAN shows that the coarser mesh displaces its structure, that is corrected in the same way.", "caveats": ["HSEsol keeps HSE06's screening length, which HSE06's authors chose partly by its agreement with 13 solids' measured band gaps, and this crystal may have been among them."]}, "caution": "Some of these results are doubtful; see the notes after them.", "structure": {"cell": {"a": 5.261, "c": 10.377}, "sites": [["Cu", "4a", 0, 0, 0], ["Fe", "4b", 0, 0, 0.5], ["S", "8d", 0.2559, 0.25, 0.125]], "relaxed_in": "HSEsol", "starting_structure": "a measured one from the Crystallography Open Database", "before_relaxation": {"space_group": "I-42d", "cell": {"a": 5.289, "c": 10.422}, "sites": [["Cu", "4a", 0, 0, 0], ["Fe", "4b", 0, 0, 0.5], ["S", "8d", 0.2574, 0.25, 0.125]]}}, "values": {"volume_Å3_per_atom": 17.95, "density_g_per_cm3": 4.24, "formation_energy_eV_per_atom": -0.577, "band_gap_eV": 1.51, "least_direct_gap_eV": 1.66, "magnetic_order": "antiferromagnetic", "net_spin_moment_μB_per_formula_unit": 0.0, "largest_atomic_spin_moment_μB": 3.63}, "measured": ["Measured at an unlisted temperature: a = 5.289 Å and c = 10.422 Å (Elliot, Acta Crystallographica B, 2010; COD 2104742). The relaxed volume is 1.5% smaller. In the measured cell, the relaxed fractional coordinates put every atom within 0.01 Å of its measured place."], "notes_on_the_results": {"notes": ["Relaxed CuFeS₂: space group I-42d, 8 atoms in the primitive cell, 17.95 Å³ per atom, 4.24 g/cm³", "Neighbours: Cu has 4 S at 2.29 Å [CuS₄ tetrahedron]. Fe has 4 S at 2.25 Å [FeS₄ tetrahedron]. S has 2 Fe at 2.25 Å and 2 Cu at 2.29 Å. The shortest Cu–Cu distance is 3.69 Å, Cu–Fe 3.69 Å and Fe–Fe 3.69 Å.", "Formation energy: −0.577 eV per atom, from fcc Cu (space group Fm-3m), ferromagnetic bcc Fe (space group Im-3m) and orthorhombic S₈ (space group Fddd).", "Magnetism: antiferromagnetic, with no net moment. Spins are opposed in all of the Fe–Fe pairs at 3.69 Å and in none at 5.26 Å. The spins form alternating (001) layers, 2.6 Å apart. The moments within atomic spheres, whose radii are about 0.4 of each atom's shortest bond and so grow with it, are Fe ±3.63 μB. r²SCAN searched the magnetic orders from 11 collinear starts, and its best with opposed spins was then relaxed in HSEsol, as were parallel spins. In HSEsol it lies 368 meV per Fe below them, give or take 80 on these k-meshes. Only one of the two has a gap, so they may differ in the state of their orbitals and not just in the coupling of their spins. So that difference isn't given as the energy between orders. In r²SCAN itself, the best order with opposed spins lies 392 meV per Fe below parallel spins.", "r²SCAN had relaxed the crystal to 18.00 Å³ per atom.", "In our tests HSE06 gave gaps of over 1 eV to several magnetic chalcogenides of V to Ni that may really be metals. So this one's gap may be false too, and its energy and structure are less sure than usual.", "Band gap (HSEsol): 1.51 eV, indirect, from the zone-boundary point k = (0.5, 0.5, 0) to the zone-boundary point k = (0, 0, 1). The least direct gap is 1.66 eV, at the zone-boundary point k = (0.5, 0.5, 0). On this structure r²SCAN's gap is 0.47 eV, and its least direct gap is 0.71 eV. Here k is in the reciprocal axes of the conventional cell."], "on_the_method": {"caveats": ["In our tests HSE06 gave gaps of over 1 eV to several magnetic chalcogenides of V to Ni that may really be metals. So this one's gap may be false too, and its energy and structure are less sure than usual."]}}, "run_times": {"this_calculation": ["r²SCAN single point, 18 runs (8 atoms): from 5 s (245 k-points, light settings) to 1.9 min (600 k-points, spin-polarised) on 4 vCPUs, summing to 7.3 min.", "r²SCAN single point, 4 runs (16 atoms, 128 k-points, spin-polarised, light settings): 22 to 98 s each on 16 vCPUs, summing to 4.0 min.", "r²SCAN relaxation, 4 runs (spin-polarised): from 33 s (8 atoms, 147 k-points, 5 steps) to 1.8 min (16 atoms, 60 k-points, 6 steps) on 16 vCPUs (AMD EPYC), summing to 4.4 min.", "HSEsol single point, 4 runs (8 atoms, 75 k-points, spin-polarised): 71 s to 4.4 min each on 16 vCPUs, summing to 9.8 min.", "PBEsol+U single point, 3 runs (8 atoms, 16 k-points, spin-polarised): 3 to 7 s each on 4 vCPUs, summing to 14 s.", "PBEsol+U search for the lowest filling of the orbitals (8 atoms, 16 k-points, spin-polarised, light settings): 17 s on 4 vCPUs (AMD EPYC).", "HSEsol relaxation, 2 runs (8 atoms, 75 k-points, spin-polarised, 4 steps): 3.4 to 5.5 min each on 16 vCPUs (AMD EPYC).", "r²SCAN single point with band energies (8 atoms, 245 k-points, bands at 127 k-points, spin-polarised): 23 s on 16 vCPUs (Intel Xeon).", "r²SCAN single point with band energies (8 atoms, 245 k-points, bands at 8 k-points, spin-polarised): 29 s on 4 vCPUs (AMD EPYC).", "HSEsol single point with band energies (8 atoms, 75 k-points, bands at 5 k-points, spin-polarised): 2.5 min on 16 vCPUs (AMD EPYC).", "Together these used 8.5 vCPU-hours."]}}